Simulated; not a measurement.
{"formula": "K2ThPuTe4", "space_group": "P2/m", "property": "magnetic ground state among collinear orders", "method": {"name": "r²SCAN+rVV10", "program": "dft", "known_error": "On compounds of Ce, Yb and the actinides in our tests, it told rightly whether a magnet has a net moment or is an antiferromagnet in 29 of 41, and gave moments to 30 of 43 that have no magnetic order."}, "notes": ["The moments are spins alone, and a site's is that within a sphere whose radius is about 0.4 of its atom's shortest bond.", "A label such as Te2 counts that element's sites, in the structure's order.", "The values with spin–orbit coupling rest on a further run, with no atom moved and the spins started along c. All the others leave it out. A small change in an actinide's spin doesn't show that the coupling matters little.", "A partly filled 5f shell has several states in r²SCAN, and a calculation can end in one that is up to 0.1 eV per atom above the lowest, with another gap and another ranking of the magnetic orders. In our tests, r²SCAN's volumes for metals with moments on plutonium ran from 6% too small to 10% too large.", "The moments on plutonium are the spins alone, without the orbital moment, which opposes the spin and is usually as large or larger. The real moments on plutonium, and their order, may be quite different, and in many such metals they vanish. With five 5f electrons plutonium's real moment is about 1 μB at most, and with six it is zero, so a larger spin here doesn't mean a larger real moment.", "DFT can miss strong correlation in the 5f bands of plutonium, so the real states at the Fermi level may be quite different.", "r²SCAN+rVV10 can give a metal moments that are too large, or that the real one lacks, and can choose the wrong order."], "caution": "Some of these results are doubtful; see the notes after them.", "structure": {"cell": {"a": 7.905, "b": 4.58, "c": 8.529, "beta": 107.97}, "sites": [["K", "1a", 0, 0, 0], ["K", "1e", 0.5, 0.5, 0], ["Th", "1f", 0, 0.5, 0.5], ["Pu", "1g", 0.5, 0, 0.5], ["Te", "2m", 0.2359, 0, 0.7194], ["Te", "2n", 0.2551, 0.5, 0.2817]], "relaxed_in": "r²SCAN+rVV10", "starting_structure": "a calculated one from the Alexandria database"}, "values": {"magnetic_order": "antiferromagnetic", "kind_of_order_is_decided_in_this_method": true, "net_moment_μB_per_formula_unit": 0.0, "site_moments_μB": {"Th": [0.14, -0.14], "Pu": [5.33, -5.33], "Te2": [0.04, -0.04]}, "with_spin_orbit": {"sizes_of_spin_moments_μB": {"Pu": 5.11}}, "without_it_on_the_same_k_points": {"sizes_of_spin_moments_μB": {"Pu": 5.33}}, "list_of_orders": [{"order": "parallel spins", "energy_meV_per_magnetic_atom": 0}, {"order": "the ground state's order (spins opposed in none of the Pu–Pu pairs at 4.56 Å, none at 7.93 Å and all at 8.53 Å)", "energy_meV_per_magnetic_atom": 0.5}, {"order": "spins opposed in none of the Pu–Pu pairs at 4.56 Å, all at 7.93 Å and all at 8.53 Å", "energy_meV_per_magnetic_atom": 5.5}, {"order": "spins opposed in none of the Pu–Pu pairs at 4.56 Å, all at 7.93 Å and none at 8.53 Å", "energy_meV_per_magnetic_atom": 7.3}, {"order": "spins opposed in all of the Pu–Pu pairs at 4.56 Å, all at 7.93 Å and none at 8.53 Å", "energy_meV_per_magnetic_atom": 18.0}]}, "ground_state": {"method": "r²SCAN+rVV10", "program": "dft", "energy_above_hull_meV_per_atom": 13}, "notes_on_the_results": {"notes": ["By their coarse meshes of k-points, the list's energies can be several meV off.", "Spins are parallel out to 7.91 Å, and opposed in all of the Pu–Pu pairs at 8.53 Å and in none at 9.14 Å. The spins form alternating (001) layers, 8.1 Å apart.", "This is the lowest state found from nine collinear starts. The list's distances and energies, per Pu, are from rougher runs with fewer k-points, on the structure relaxed from parallel spins. With the two compared states relaxed and with the full k-points, this state lies 6.6 meV per Pu below parallel spins. The list leaves out further states, from +18.3 up.", "Spin–orbit coupling takes the ground state's density of states at the Fermi level from 0.53 to 0.66 per eV per atom."]}}